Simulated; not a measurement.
{"material": "amorphous SiO₂/largely crystalline HfO₂ with an oxide layer of 75% Ag and 25% Mg", "family": "dipole layers between amorphous silica and largely crystalline hafnia", "design": {"dopant": "Mg", "codopant": "Ag", "share": 75}, "added_cations_1e14_per_cm2": {"Ag": 5.44, "Mg": 1.81}, "method": "Learned potentials made this structure. NEP89 quenched the two films, and PET-MAD relaxed them, and then, with every mass set to 25 u, melted the middle of the stack at 5000 K, held it at 3200 K for 4.5 ps, cooled it to 1400 K in 9 ps and then to 100 K, and relaxed it. r²SCAN at 500 eV (PAW, Γ point, dipole correction) then relaxed it for up to 12 steps, towards 0.12 eV/Å. Atoms tagged 0 stayed where the potentials put them, and those tagged 2 moved as one body. The undoped stacks' and crystalline oxides' values were calculated beforehand in the DFT code, with the same PAW files. A threshold shift is the vacuum step of a blank, which is the same stack with a layer of HfO₂, less this stack's.", "check_against_measurements": "This method missed its check: for six elements, differences between mean shifts were 0.32 V off, where 0.25 was allowed and predicting no change gives 0.44. That supports a large change's direction, and not its size. The other quantities are unchecked. No measured shift was compared for Ag.", "limits": "There is no silicon channel, gate metal or fixed charge, and the layer was put at the interface by hand. The potentials have no explicit long-range electrostatics. PET-MAD's energies favour large dipoles more than r²SCAN's do, so it probably exaggerates differences between layers. The slab's free faces can set its gap. The melt's height is fixed by an assumed volume for each oxide, which the added thickness mostly repeats.", "note": "This is one small glass. Its step scatters from glass to glass by 0.6 to 1.2 V, depending on the layer, so only the mean of many is a prediction. A state's shares are as the DFT code divides it among the atoms, and another division would give other shares.", "zero_of_the_shifts": "The blank only adds HfO₂ to HfO₂, which should shift nothing, yet its vacuum step lies 0.26 ± 0.05 V from that of the stack with no layer, for an unknown cause. So the zero of these shifts is unsure by about that much, and those from the blank were mostly more negative than the measured ones.", "threshold_shift_of_all_cells_V": {"mean": -0.831, "standard_error": 0.078, "cells": 123, "mean_from_the_stack_with_no_layer": -0.569}, "r2SCAN": {"vacuum_step_hafnia_less_silica_eV": 0.658, "slab_gap_eV": 1.869, "highest_filled_state_shares": {"Si": 0.0, "O": 0.57, "Hf": 0.03, "Ag": 0.4, "Mg": 0.0}, "lowest_empty_state_shares": {"Si": 0.06, "O": 0.45, "Hf": 0.01, "Ag": 0.46, "Mg": 0.03}, "threshold_shift_V": -2.184, "largest_force_left_eV_per_angstrom": 0.091, "dopants": {"Ag": {"effective_coordination_number": 3.57, "oxygen_bond_angstrom": 2.365, "share_of_its_oxygens_on_Si": 0.37, "share_of_its_oxygens_on_Hf": 0.79}, "Mg": {"effective_coordination_number": 3.49, "oxygen_bond_angstrom": 1.933, "share_of_its_oxygens_on_Si": 0.57, "share_of_its_oxygens_on_Hf": 0.71}}, "Si_O_Si_bridges": 41, "oxygens_on_one_Si": 14, "O_O_bonds": 0}, "structure_from_the_learned_potentials": {"cell_angstrom": [10.5, 10.5, 28.0], "elements": "Si Si O O Si O Si O Si Si O O O O O O Si O O Si O O Si O O O O O Si O O O O Si O O Si Si O O Si O Si Si O O Si Si O O O O O O Si O O O O O O O Si O O Si O Si Si O O Si O O O Hf Hf O Hf Hf O Hf Hf O O O O O O Hf O O O O O O O O O Hf Hf O O O Hf Hf O O O Hf O O O O Hf O Hf O O Hf Hf O Hf Hf Hf Hf O O O O O Hf O Hf O O O O O Hf O O O Hf Ag Ag Ag Mg Ag O O O O Mg Ag Ag O", "tags": "1010111100011110001000011011000000011001111000111010100111000110000100011122122211121221221112212221211211121222212111221211212111222211212111221111111111111", "positions_angstrom": [[0.575, 3.318, 11.659], [3.743, 7.962, 6.086], [2.303, 4.759, 15.037], [6.683, 7.696, 7.981], [0.889, 4.444, 14.338], [1.224, 7.752, 9.471], [6.12, 8.282, 11.18], [2.717, 5.632, 9.115], [7.82, 4.75, 7.139], [2.595, 2.684, 7.415], [5.491, 1.182, 6.252], [2.704, 9.619, 15.774], [3.675, 5.674, 12.445], [4.583, 1.062, 10.835], [5.936, 9.522, 10.141], [7.615, 5.301, 8.657], [2.109, 6.927, 8.395], [10.08, 1.79, 8.252], [6.306, 6.859, 10.382], [6.416, 6.373, 8.865], [4.412, 10.348, 8.214], [3.906, 3.559, 7.734], [4.159, 0.345, 6.678], [9.793, 8.564, 13.058], [4.93, 7.951, 12.228], [9.396, 4.462, 6.976], [3.887, 2.994, 12.517], [6.444, 2.089, 12.372], [6.806, 7.455, 6.369], [1.114, 6.364, 7.263], [6.284, 1.548, 8.749], [2.072, 2.208, 8.852], [2.573, 7.153, 5.234], [4.028, 4.717, 8.855], [5.128, 5.672, 8.202], [0.506, 1.902, 10.84], [10.484, 8.803, 9.25], [6.64, 1.864, 7.183], [7.368, 5.939, 6.114], [1.892, 4.185, 11.225], [1.091, 9.774, 15.794], [0.819, 3.142, 13.275], [8.895, 9.265, 11.914], [9.496, 8.738, 6.441], [3.752, 9.564, 5.786], [1.523, 3.654, 6.742], [4.88, 1.702, 12.381], [0.74, 1.392, 9.327], [4.417, 4.195, 10.322], [0.493, 5.216, 5.046], [0.334, 5.801, 13.629], [6.892, 3.44, 6.906], [0.643, 0.249, 14.594], [9.544, 8.254, 8.002], [1.056, 6.641, 5.671], [9.686, 4.095, 11.33], [8.788, 0.332, 11.946], [0.71, 10.26, 9.229], [3.296, 7.754, 7.65], [2.926, 1.389, 6.525], [8.011, 1.134, 6.786], [9.536, 8.633, 10.53], [3.468, 4.278, 11.661], [10.473, 7.84, 5.489], [5.292, 7.533, 5.753], [9.605, 1.288, 6.758], [10.063, 10.273, 6.376], [5.28, 0.386, 9.522], [0.107, 3.94, 6.038], [7.954, 8.522, 5.899], [10.096, 2.412, 5.649], [4.831, 6.589, 13.154], [7.644, 0.618, 17.823], [4.867, 4.845, 16.82], [1.861, 3.88, 21.137], [8.581, 0.378, 22.519], [5.697, 0.264, 18.381], [4.579, 7.384, 20.944], [3.334, 0.381, 22.528], [5.995, 2.13, 21.418], [0.568, 2.02, 19.316], [7.515, 2.404, 16.57], [9.855, 7.303, 14.508], [9.832, 3.883, 20.933], [3.637, 0.568, 18.045], [9.83, 0.382, 20.937], [4.63, 2.134, 22.895], [0.663, 9.288, 19.349], [4.58, 0.384, 20.941], [0.748, 5.631, 21.419], [7.483, 3.7, 18.132], [7.182, 3.988, 15.385], [5.225, 9.773, 16.447], [9.829, 7.382, 20.934], [1.86, 7.383, 21.139], [0.479, 0.21, 17.069], [9.878, 2.133, 22.893], [7.438, 9.132, 22.943], [7.437, 5.626, 22.948], [4.059, 0.768, 15.728], [5.995, 9.131, 21.421], [6.485, 7.068, 17.075], [2.219, 2.066, 16.222], [2.187, 2.131, 22.954], [2.268, 1.919, 18.209], [9.729, 10.464, 18.758], [8.099, 6.854, 15.051], [2.188, 9.131, 22.953], [8.613, 1.508, 15.029], [3.332, 7.381, 22.53], [7.11, 0.38, 21.127], [4.58, 3.888, 20.943], [1.86, 0.381, 21.14], [8.736, 8.774, 18.418], [0.747, 2.13, 21.422], [9.532, 2.411, 17.344], [9.625, 4.007, 18.677], [8.918, 5.864, 18.71], [9.879, 9.127, 22.893], [8.584, 7.377, 22.52], [5.462, 3.958, 18.625], [7.436, 2.128, 22.942], [0.025, 1.888, 15.625], [7.424, 7.268, 18.789], [0.746, 9.13, 21.422], [2.76, 4.975, 16.962], [7.11, 3.881, 21.128], [4.627, 6.959, 14.724], [5.766, 2.072, 19.341], [6.189, 5.714, 13.329], [7.106, 7.379, 21.135], [3.332, 3.88, 22.53], [9.879, 5.628, 22.89], [8.583, 3.878, 22.518], [6.02, 5.716, 19.374], [6.08, 9.001, 19.281], [4.63, 5.632, 22.905], [0.374, 8.314, 15.861], [2.187, 5.631, 22.95], [6.366, 5.755, 15.499], [0.925, 4.669, 18.049], [3.378, 3.54, 18.413], [4.632, 9.133, 22.899], [5.993, 5.628, 21.426], [7.879, 2.576, 10.562], [0.469, 7.213, 18.371], [7.495, 9.088, 16.32], [4.039, 8.154, 16.182], [10.335, 6.314, 11.212], [10.376, 3.901, 15.442], [7.436, 8.554, 12.056], [5.528, 1.874, 16.606], [4.525, 0.86, 13.745], [7.93, 1.355, 13.279], [3.576, 7.338, 19.085], [7.921, 4.858, 12.403], [2.86, 6.911, 17.181]]}, "structure_after_r2SCAN": {"cell_angstrom": [10.5, 10.5, 28.0], "elements": "Si Si O O Si O Si O Si Si O O O O O O Si O O Si O O Si O O O O O Si O O O O Si O O Si Si O O Si O Si Si O O Si Si O O O O O O Si O O O O O O O Si O O Si O Si Si O O Si O O O Hf Hf O Hf Hf O Hf Hf O O O O O O Hf O O O O O O O O O Hf Hf O O O Hf Hf O O O Hf O O O O Hf O Hf O O Hf Hf O Hf Hf Hf Hf O O O O O Hf O Hf O O O O O Hf O O O Hf Ag Ag Ag Mg Ag O O O O Mg Ag Ag O", "tags": "1010111100011110001000011011000000011001111000111010100111000110000100011122122211121221221112212221211211121222212111221211212111222211212111221111111111111", "positions_angstrom": [[0.554, 3.29, 11.594], [3.743, 7.962, 6.086], [2.277, 4.776, 14.837], [6.683, 7.696, 7.981], [0.843, 4.462, 14.203], [1.254, 7.775, 9.447], [6.095, 8.292, 11.169], [2.716, 5.624, 9.092], [7.82, 4.75, 7.139], [2.595, 2.684, 7.415], [5.491, 1.182, 6.252], [2.684, 9.621, 15.56], [3.581, 5.71, 12.347], [4.509, 1.08, 10.766], [5.938, 9.54, 10.13], [7.615, 5.301, 8.657], [2.109, 6.927, 8.395], [10.08, 1.79, 8.252], [6.325, 6.875, 10.368], [6.416, 6.373, 8.865], [4.412, 10.348, 8.214], [3.906, 3.559, 7.734], [4.159, 0.345, 6.678], [9.78, 8.595, 13.003], [4.864, 7.968, 12.152], [9.396, 4.462, 6.976], [3.863, 3.011, 12.494], [6.408, 2.125, 12.198], [6.806, 7.455, 6.369], [1.114, 6.364, 7.263], [6.284, 1.548, 8.749], [2.072, 2.208, 8.852], [2.573, 7.153, 5.234], [4.028, 4.717, 8.855], [5.128, 5.672, 8.202], [0.516, 1.855, 10.831], [10.484, 8.768, 9.261], [6.64, 1.864, 7.183], [7.368, 5.939, 6.114], [1.868, 4.141, 11.156], [1.078, 9.766, 15.572], [0.784, 3.095, 13.207], [8.875, 9.229, 11.844], [9.496, 8.738, 6.441], [3.752, 9.564, 5.786], [1.523, 3.654, 6.742], [4.846, 1.722, 12.298], [0.735, 1.372, 9.325], [4.418, 4.186, 10.31], [0.493, 5.216, 5.046], [0.283, 5.772, 13.419], [6.892, 3.44, 6.906], [0.63, 0.221, 14.355], [9.544, 8.254, 8.002], [1.056, 6.641, 5.671], [9.646, 4.024, 11.266], [8.784, 0.285, 11.7], [0.663, 10.241, 9.237], [3.296, 7.754, 7.65], [2.926, 1.389, 6.525], [8.011, 1.134, 6.786], [9.5, 8.478, 10.499], [3.424, 4.282, 11.628], [10.473, 7.84, 5.489], [5.292, 7.533, 5.753], [9.605, 1.288, 6.758], [10.063, 10.273, 6.376], [5.276, 0.394, 9.514], [0.107, 3.94, 6.038], [7.954, 8.522, 5.899], [10.096, 2.412, 5.649], [4.757, 6.592, 13.067], [7.546, 0.502, 17.467], [4.905, 4.813, 16.601], [1.922, 3.734, 20.92], [8.641, 0.233, 22.302], [5.657, 0.146, 18.211], [4.64, 7.239, 20.726], [3.395, 0.235, 22.311], [6.056, 1.985, 21.201], [0.521, 1.872, 19.105], [7.511, 2.304, 16.33], [9.864, 7.267, 14.378], [9.892, 3.737, 20.715], [3.603, 0.679, 17.838], [9.891, 0.236, 20.719], [4.691, 1.988, 22.678], [0.754, 9.174, 19.104], [4.64, 0.239, 20.723], [0.808, 5.485, 21.201], [7.539, 3.592, 17.884], [7.22, 3.989, 15.134], [5.155, 9.754, 16.331], [9.89, 7.236, 20.716], [1.921, 7.237, 20.921], [0.493, 0.204, 16.83], [9.939, 1.988, 22.675], [7.499, 8.986, 22.725], [7.498, 5.481, 22.73], [4.021, 0.794, 15.61], [6.056, 8.985, 21.203], [6.589, 7.001, 16.908], [2.229, 2.082, 15.96], [2.248, 1.985, 22.737], [2.189, 2.021, 17.963], [9.841, 10.342, 18.575], [8.076, 6.86, 14.816], [2.249, 8.986, 22.736], [8.614, 1.528, 14.727], [3.393, 7.235, 22.313], [7.17, 0.235, 20.91], [4.641, 3.743, 20.726], [1.92, 0.235, 20.923], [8.761, 8.705, 18.268], [0.808, 1.985, 21.205], [9.532, 2.297, 17.073], [9.66, 3.844, 18.435], [9.065, 5.744, 18.429], [9.94, 8.981, 22.676], [8.644, 7.232, 22.302], [5.511, 3.826, 18.414], [7.497, 1.983, 22.724], [0.021, 1.875, 15.351], [7.512, 7.169, 18.613], [0.807, 8.984, 21.204], [2.834, 4.911, 16.742], [7.171, 3.735, 20.911], [4.56, 6.966, 14.633], [5.847, 1.96, 19.126], [6.095, 5.704, 13.191], [7.167, 7.233, 20.918], [3.393, 3.735, 22.312], [9.939, 5.482, 22.672], [8.644, 3.732, 22.3], [6.116, 5.576, 19.153], [6.109, 8.874, 19.069], [4.69, 5.486, 22.687], [0.386, 8.3, 15.7], [2.247, 5.486, 22.732], [6.336, 5.744, 15.335], [1.051, 4.237, 17.768], [3.464, 3.52, 18.207], [4.692, 8.988, 22.682], [6.053, 5.483, 21.209], [7.633, 3.062, 10.51], [0.498, 7.076, 18.141], [7.523, 9.053, 16.048], [3.936, 8.171, 16.036], [9.714, 6.221, 11.095], [10.298, 3.94, 15.281], [7.404, 8.562, 12.052], [5.498, 1.944, 16.389], [4.557, 0.829, 13.616], [7.904, 1.299, 13.006], [3.698, 7.166, 18.864], [8.087, 4.499, 13.029], [2.794, 6.841, 17.024]]}, "run_times": ["melt and quench of 2 cells with the learned potential PET-MAD, 64 runs (157 atoms): 2,581 to 6,597 s each on 4 vCPUs (AMD EPYC, Intel Xeon).", "r²SCAN relaxation, 125 runs (157 atoms): 120 to 1,118 s each on 16 vCPUs (AMD EPYC, Intel Xeon).", "HSE06 single point, 4 runs (157 atoms): 373 to 488 s each on 16 vCPUs (AMD EPYC)."]}